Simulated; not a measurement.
{"formula": "Ba2Cu3O4F2", "space_group": "I4/mmm", "property": "Bader charges", "method": {"name": "r²SCAN+U (U = 3 eV on Cu), with Bader's analysis of the density", "program": "our DFT code", "known_error": "In our tests on over 100 crystals, our DFT code's and VASP's mean charges of an element differed by 0.01 e in the median, and by about 0.3 e at most, in perchlorates, where our DFT code's match a calculation with all the electrons."}, "notes": ["Sites are numbered by element in the order of the structure's list, and are given only where an element's atoms differ by 0.05 e or more.", "A Bader charge is not an oxidation state: in a salt it's usually smaller, and in an alloy it also counts how the atoms share the space.", "Our own script averages the atoms' charges, and gives any maximum of the density on a bond between two like atoms of a non-metal or metalloid to those atoms.", "The remaining notes are on the crystal's structure and ground state.", "In our tests on ten oxides and oxychlorides of divalent Cu, the gap in r²SCAN with a U missed measured ones by 0.4 eV on average, and was from 1.0 too narrow to 0.4 too wide.", "r²SCAN+U can choose the wrong magnetic order, or give one to a crystal that really has none."], "caution": "The crystal's structure or ground state is in some doubt; see the notes after the results.", "structure": {"cell": {"a": 5.478, "c": 10.694}, "sites": [["Ba", "4e", 0, 0, 0.3176], ["Cu", "2a", 0, 0, 0], ["Cu", "4c", 0, 0.5, 0], ["O", "8h", 0.2477, 0.2477, 0], ["F", "4d", 0, 0.5, 0.25]], "relaxed_in": "r²SCAN+U (U = 3 eV on Cu)", "starting_structure": "a calculated one from the Open Quantum Materials Database"}, "values": {"mean_charges_e": {"Ba": 1.63, "Cu": 1.13, "O": -1.23, "F": -0.87}, "charges_of_unlike_sites_e": {"Cu1": 1.05, "Cu2": 1.17}, "mean_basin_volumes_Å3": {"Ba": 24.0, "Cu": 10.4, "O": 12.7, "F": 15.2}}, "ground_state": {"method": "r²SCAN+U", "program": "our DFT code", "energy_above_hull_meV_per_atom": 30, "magnetic_order": "ferrimagnetic", "kind_of_order_is_decided_in_this_method": false}, "notes_on_the_results": {"notes": ["The remaining notes are on the crystal's structure and ground state.", "The magnetic order is undecided, since the lowest states are too close to rank with confidence."]}, "run_times": {"this_property": ["Our DFT code, r²SCAN+U single point with Bader charges (11 atoms, 256 k-points, spin-polarised): 70 s on 4 vCPUs (AMD EPYC)."]}}